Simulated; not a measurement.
{"formula": "In2Ge2O7", "space_group": "Fd-3m", "property": "shifts of the vibrations at Γ with pressure", "method": {"name": "harmonic modes at Γ, from force constants by perturbation theory in r²SCAN, in cells with 2% less and more volume, with the shape and atoms relaxed", "program": "The DFT code, with our own scripts for the modes and their slopes", "known_error": "In our tests on 14 insulators without moments, half of 62 measured slopes, all under 10 cm⁻¹ per GPa, were met within 0.4, and nine in ten within 1.1."}, "notes": ["A Grüneisen parameter is −d ln ν/d ln V, and a slope is that times the frequency over the bulk modulus, both at zero pressure and 0 K.", "In our tests, two codes' Grüneisen parameters differed by up to 0.15 for lines above 170 cm⁻¹, and mostly by up to 0.4 for those from 90 to 150, and none under 90 was compared. For a line near 90 cm⁻¹ that pressure softens fast, they were −5.9 and −4.4.", "Polar modes are taken at their transverse frequencies.", "The remaining notes are on the crystal's structure and ground state.", "The gap of an oxide of Zn, Cd, In or tetravalent Sn in r²SCAN is often half the real one."], "structure": {"origin_choice": 2, "cell": {"a": 9.738}, "sites": [["In", "16c", 0, 0, 0], ["Ge", "16d", 0.5, 0.5, 0.5], ["O", "8a", 0.125, 0.125, 0.125], ["O", "48f", 0.4214, 0.125, 0.125]], "relaxed_in": "r²SCAN", "starting_structure": "a calculated one from the Materials Project"}, "values": {"highest_mode_slope_cm-1_per_GPa": 5.2, "highest_mode_gruneisen_parameter": 1.45, "least_gruneisen_parameter_of_modes_from_50_cm-1": 0.6, "modes": [{"frequency_cm-1": 52, "symmetry": "T2u", "allowed_in": "neither Raman nor infrared", "gruneisen_parameter": 11.3, "slope_cm-1_per_GPa": 2.6, "kinetic_energy_and_motion": "In 100%"}, {"frequency_cm-1": 108, "symmetry": "Eu", "allowed_in": "neither Raman nor infrared", "gruneisen_parameter": 2.6, "slope_cm-1_per_GPa": 1.2, "kinetic_energy_and_motion": "In 88%"}, {"frequency_cm-1": 118, "symmetry": "T1u", "allowed_in": "infrared", "gruneisen_parameter": 4.2, "slope_cm-1_per_GPa": 2.2, "kinetic_energy_and_motion": "In 54%, Ge 31%, O 15%"}, {"frequency_cm-1": 159, "symmetry": "T1u", "allowed_in": "infrared", "gruneisen_parameter": 0.6, "slope_cm-1_per_GPa": 0.4, "kinetic_energy_and_motion": "In 80%"}, {"frequency_cm-1": 217, "symmetry": "T2u", "allowed_in": "neither Raman nor infrared", "gruneisen_parameter": 1.33, "slope_cm-1_per_GPa": 1.3, "kinetic_energy_and_motion": "Ge 90%"}, {"frequency_cm-1": 226, "symmetry": "T1g", "allowed_in": "neither Raman nor infrared", "gruneisen_parameter": 1.49, "slope_cm-1_per_GPa": 1.5, "kinetic_energy_and_motion": "O 100%"}, {"frequency_cm-1": 257, "symmetry": "Eu", "allowed_in": "neither Raman nor infrared", "gruneisen_parameter": 1.27, "slope_cm-1_per_GPa": 1.4, "kinetic_energy_and_motion": "O 50%, Ge 41%"}, {"frequency_cm-1": 265, "symmetry": "T1u", "allowed_in": "infrared", "gruneisen_parameter": 1.66, "slope_cm-1_per_GPa": 1.9, "kinetic_energy_and_motion": "Ge 60%, O 38%"}, {"frequency_cm-1": 295, "symmetry": "A2u", "allowed_in": "neither Raman nor infrared", "gruneisen_parameter": 1.73, "slope_cm-1_per_GPa": 2.2, "kinetic_energy_and_motion": "In 79%, Ge 18%"}, {"frequency_cm-1": 303, "symmetry": "T2g", "allowed_in": "Raman", "gruneisen_parameter": 1.46, "slope_cm-1_per_GPa": 1.9, "kinetic_energy_and_motion": "O 100%"}, {"frequency_cm-1": 343, "symmetry": "A2u", "allowed_in": "neither Raman nor infrared", "gruneisen_parameter": 1.61, "slope_cm-1_per_GPa": 2.4, "kinetic_energy_and_motion": "Ge 75%, In 21%"}, {"frequency_cm-1": 348, "symmetry": "Eg", "allowed_in": "Raman", "gruneisen_parameter": 1.46, "slope_cm-1_per_GPa": 2.2, "kinetic_energy_and_motion": "O 100%"}, {"frequency_cm-1": 361, "symmetry": "T2u", "allowed_in": "neither Raman nor infrared", "gruneisen_parameter": 1.28, "slope_cm-1_per_GPa": 2.0, "kinetic_energy_and_motion": "O 94%"}, {"frequency_cm-1": 391, "symmetry": "T1u", "allowed_in": "infrared", "gruneisen_parameter": 0.85, "slope_cm-1_per_GPa": 1.4, "kinetic_energy_and_motion": "O 92%"}, {"frequency_cm-1": 421, "symmetry": "T1u", "allowed_in": "infrared", "gruneisen_parameter": 1.67, "slope_cm-1_per_GPa": 3.1, "kinetic_energy_and_motion": "Ge 54%, O 39%; stretches Ge–O"}, {"frequency_cm-1": 451, "symmetry": "T2g", "allowed_in": "Raman", "gruneisen_parameter": 1.4, "slope_cm-1_per_GPa": 2.8, "kinetic_energy_and_motion": "O 100%"}, {"frequency_cm-1": 484, "symmetry": "Eu", "allowed_in": "neither Raman nor infrared", "gruneisen_parameter": 1.32, "slope_cm-1_per_GPa": 2.8, "kinetic_energy_and_motion": "O 49%, Ge 48%; stretches Ge–O"}, {"frequency_cm-1": 544, "symmetry": "T1u", "allowed_in": "infrared", "gruneisen_parameter": 1.7, "slope_cm-1_per_GPa": 4.0, "kinetic_energy_and_motion": "O 90%"}, {"frequency_cm-1": 551, "symmetry": "A2u", "allowed_in": "neither Raman nor infrared", "gruneisen_parameter": 0.79, "slope_cm-1_per_GPa": 1.9, "kinetic_energy_and_motion": "O 94%"}, {"frequency_cm-1": 561, "symmetry": "A1g", "allowed_in": "Raman", "gruneisen_parameter": 1.13, "slope_cm-1_per_GPa": 2.8, "kinetic_energy_and_motion": "O 100%"}, {"frequency_cm-1": 569, "symmetry": "T2g", "allowed_in": "Raman", "gruneisen_parameter": 1.28, "slope_cm-1_per_GPa": 3.2, "kinetic_energy_and_motion": "O 100%"}, {"frequency_cm-1": 575, "symmetry": "T1g", "allowed_in": "neither Raman nor infrared", "gruneisen_parameter": 2.07, "slope_cm-1_per_GPa": 5.2, "kinetic_energy_and_motion": "O 100%; stretches Ge–O"}, {"frequency_cm-1": 673, "symmetry": "T1u", "allowed_in": "infrared", "gruneisen_parameter": 1.66, "slope_cm-1_per_GPa": 4.9, "kinetic_energy_and_motion": "O 95%; stretches Ge–O"}, {"frequency_cm-1": 773, "symmetry": "T2u", "allowed_in": "neither Raman nor infrared", "gruneisen_parameter": 1.66, "slope_cm-1_per_GPa": 5.6, "kinetic_energy_and_motion": "O 96%; stretches Ge–O"}, {"frequency_cm-1": 818, "symmetry": "T2g", "allowed_in": "Raman", "gruneisen_parameter": 1.45, "slope_cm-1_per_GPa": 5.2, "kinetic_energy_and_motion": "O 100%; stretches Ge–O"}], "bulk_modulus_GPa": 229}, "ground_state": {"method": "r²SCAN", "program": "dft", "energy_above_hull_meV_per_atom": 0, "magnetic_order": "none"}, "notes_on_the_results": {"notes": ["A separate calculation of its harmonic spectrum, by frozen waves, found no imaginary mode at its own wavevectors."]}, "run_times": {"this_property": ["r²SCAN relaxation in a fixed cell, 3 runs (22 atoms, 6×6×6 k-mesh): from 7 s (1 step) to 10 s (3 steps) on 16 vCPUs (AMD EPYC), summing to 27 s.", "r²SCAN DFPT Γ-point phonons with their ground state, 3 runs (22 atoms, 4×4×4 k-mesh): 23 to 34 s each on 16 vCPUs (AMD EPYC), summing to 87 s.", "Together these used 30 vCPU-minutes."]}}